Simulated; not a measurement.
{"formula": "C12H44Cl12In2N6O4", "space_group": "P-1", "property": "band gap", "method": {"name": "HSE06, without phonons or spin–orbit coupling, but for the values that name the coupling", "program": "dft", "known_error": "In our tests on crystals of molecules or rare-gas atoms, HSE06's gap was 2 to 4.6 eV narrower than our G₀W₀'s and 3.8 narrower than one measured band gap, though 0.3 above one edge of absorption."}, "notes": ["Coordinates of k are in the reciprocal axes of the conventional cell."], "values": {"band_gap_eV": 5.46, "gap_type": "indirect, but nearly direct", "valence_top_at": "zone-boundary point k = (0, 0.5, 0)", "conduction_bottom_at": "Γ", "least_direct_gap_eV": 5.47, "least_direct_gap_at": "Γ", "band_gap_with_spin_orbit_eV": 5.46}, "structure": {"cell": {"a": 7.752, "b": 9.954, "c": 11.714, "alpha": 91.83, "beta": 90.42, "gamma": 72.49}, "sites": [["N", "2i", 0.0505, 0.1998, 0.1835], ["N", "2i", 0.3108, 0.5208, 0.4869], ["N", "2i", 0.3145, 0.9368, 0.2343], ["H", "2i", -0.0201, 0.0875, 0.3145], ["H", "2i", 0.0043, 0.0227, 0.1065], ["H", "2i", 0.0854, 0.7444, 0.8288], ["H", "2i", 0.0442, 0.2367, 0.3618], ["H", "2i", 0.0891, 0.1259, 0.0129], ["H", "2i", 0.1276, 0.2674, 0.1705], ["H", "2i", 0.1855, 0.5802, 0.4592], ["H", "2i", 0.2347, 0.4518, 0.1396], ["H", "2i", 0.2353, 0.8718, 0.2481], ["H", "2i", 0.3343, 0.5561, 0.8588], ["H", "2i", 0.2832, 0.0138, 0.4049], ["H", "2i", 0.2949, 0.4312, 0.5225], ["H", "2i", 0.3067, 0.3414, 0.0433], ["H", "2i", 0.2868, 0.6249, 0.6475], ["H", "2i", 0.3214, 0.8961, 0.057], ["H", "2i", 0.3658, 0.114, 0.3089], ["H", "2i", 0.4301, 0.6723, 0.856], ["H", "2i", 0.3929, 0.0426, 0.1032], ["H", "2i", 0.3801, 0.4151, 0.3282], ["H", "2i", 0.3777, 0.7021, 0.5367], ["H", "2i", 0.4461, 0.876, 0.2464], ["H", "2i", 0.4341, 0.5757, 0.3445], ["In", "2i", 0.1356, 0.2517, 0.7316], ["C", "2i", 0.0755, 0.1468, 0.3022], ["C", "2i", 0.1018, 0.0811, 0.0973], ["C", "2i", 0.2675, 0.0566, 0.32], ["C", "2i", 0.2923, 0.9877, 0.1151], ["C", "2i", 0.3786, 0.6035, 0.5749], ["C", "2i", 0.4346, 0.4792, 0.3866], ["O", "2i", 0.3152, 0.6546, 0.8419], ["O", "2i", 0.2974, 0.3516, 0.1267], ["Cl", "2i", 0.0132, 0.5036, 0.6702], ["Cl", "2i", 0.0674, 0.8218, 0.4093], ["Cl", "2i", 0.114, 0.6959, 0.1223], ["Cl", "2i", 0.2787, 0.0048, 0.7966], ["Cl", "2i", 0.3575, 0.3281, 0.8646], ["Cl", "2i", 0.3751, 0.2098, 0.5759]], "relaxed_in": "r²SCAN+rVV10", "starting_structure": "a measured one from the Crystallography Open Database"}, "ground_state": {"method": "r²SCAN+rVV10", "program": "dft", "energy_above_hull_meV_per_atom": 84, "band_gap_eV": 4.57, "magnetic_order": "none"}, "notes_on_the_results": {"notes": ["Spin–orbit coupling doesn't change the gap in r²SCAN on this structure, and so is taken not to change HSE06's."]}, "run_times": {"this_property": ["HSE06 single point with band energies (80 atoms, 8 k-points, bands at 4 k-points): 36 s on 32 vCPUs (Intel Xeon).", "r²SCAN single point, 2 runs (80 atoms): 6 s (12 k-points) and 55 s (60 k-points) on 16 vCPUs.", "r²SCAN single point with band energies, 2 runs (80 atoms, 12 k-points): 8 s (bands at 14 k-points) and 21 s (bands at 68 k-points) on 16 vCPUs (AMD EPYC).", "r²SCAN+SOC single point with band energies (80 atoms, 12 k-points, with a search for the band edges over many further k-points): 83 s on 16 vCPUs (Intel Xeon).", "Together these used 65 vCPU-minutes.", "Of these, the runs added for a study of the band edges with spin–orbit coupling (methods run: r²SCAN, r²SCAN+SOC) used 46 vCPU-minutes.", "A calculation may also rest on runs that weren't added for it."]}}